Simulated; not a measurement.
{"material": "amorphous Ge₄₀Ga₁₁Se₄₉", "family": "infrared chalcogenide glasses", "design": {"base": "Se", "second": "Ga", "second_percent": 11, "third": "Ge", "third_percent": 40, "fourth": null, "fourth_percent": 0}, "nominal_atomic_percent": {"Ga": 11.0, "Ge": 40.0, "Se": 49.0}, "method": "One cell of this glass, which learned potentials quenched from the melt and DFT then relaxed. One cell's values scatter about the glass's. The melts were cooled under a load, which was chosen to bring six trial glasses near their measured densities. So fast a quench leaves more disorder than a real glass has, and the composition may really crystallise or unmix. VASP then calculated the cells in r²SCAN+rVV10 at one k-point, without spin. A cell counts as relaxed if no force is over 0.15 eV/Å. A learned potential proposes how the ions follow a strain or a field, and directions in which it slides are pinned. That can leave one cell's modulus a fifth too high. The moduli are Voigt's averages, an upper bound. Neighbours are counted within 0.4 Å of the sum of their covalent radii but not across four-membered rings, and their means are over the atoms. The mean bond length averages each kind of bond's median. The formation energy is from the elements' crystals and molecules, whose runs had their own cutoff and k-meshes, with no correction. The electrons' responses are plain r²SCAN's. The spectrum is of independent electrons on a finer mesh, with the empty bands raised by HSE06's shift. Tauc's line is fitted where α is 100,000 to 400,000 per cm. The index is at 1550 nm, from that spectrum alone. The index leaves out the defects' absorption, below the Tauc gap or under 0.25 eV in r²SCAN. A nearly gapless cell's index can be a fifth from the others'.", "check_against_measurements": {"summary": "Against measurements on chalcogenide films and glasses, this method's mean error, and its root-mean-square error in a change, were: density 3% low and 4% (32 cases, and 1 with no value); Young's modulus 14% low and 20% (32 cases); index 7% high and 11% (18 cases); dielectric constant κ 4% high and 24% (8 cases, and 2 with no value); Tauc gap 22% low and 29% (27 cases). Over amorphous materials of all sorts, they were 1% high and 2% for 50 bond lengths, and 1% high and 13% for 53 coordination numbers. Between like materials the Tauc gap did no better than predicting no change. There were too few cases to judge dielectric constant κ. No formation energy or thermal conductivity was compared.", "properties": {"density": {"bar": "met", "least_change_taken_as_resolved": "10%"}, "Young's modulus": {"bar": "missed, with an error in a change of 20%, against a bar of 13% and 44% for predicting no change", "least_change_taken_as_resolved": "22%"}, "refractive index": {"bar": "missed, with an error in a change of 11%, against a bar of 3.5% and 22% for predicting no change", "least_change_taken_as_resolved": "13%"}, "mean bond length": {"bar": "missed, with an error in a change of 2.7% among films, against a bar of 2% and 22% for predicting no change", "least_change_taken_as_resolved": "4%"}, "mean coordination number": {"bar": "missed, with an error in a change of 13% (15% among films), against a bar of 10% and 69% for predicting no change", "least_change_taken_as_resolved": "17%"}}, "failed": {"Tauc gap, between like materials": "an error in a change of 29%, against a bar of 9% and 24% for predicting no change"}}, "doubts": ["Its gap in r²SCAN is under 0.25 eV on the spectrum's finer mesh, and defect levels often inflate such a cell's ε∞, which here is 11.0."], "atoms_in_the_cell": {"Ga": 12, "Ge": 41, "Se": 50}, "density_g_per_cm3": 4.827, "youngs_modulus_gpa": 34.281, "mean_coordination": 3.165, "mean_bond_length_angstrom": 2.497, "formation_energy_ev_per_atom": -0.227, "static_dielectric_constant": 21.515, "refractive_index": 3.542, "tauc_gap_ev": 0.858, "bulk_modulus_gpa": 26.363, "shear_modulus_gpa": 13.357, "electronic_dielectric_constant": 10.98, "hse06_gap_between_levels_at_gamma_ev": 0.75, "failures": [], "structure_from_the_learned_potential": {"cubic_cell_side_angstrom": 13.93, "positions_angstrom": {"Ga": [[9.973, 10.576, 7.229], [0.193, 12.054, 13.561], [1.265, 10.643, 2.814], [1.2, 1.914, 13.664], [5.674, 13.433, 4.501], [6.057, 12.122, 12.188], [5.209, 3.506, 9.745], [11.12, 3.994, 7.478], [3.56, 13.113, 1.19], [2.36, 13.636, 4.987], [4.308, 2.081, 6.977], [7.27, 10.506, 5.908]], "Ge": [[3.288, 10.943, 9.06], [5.628, 5.552, 2.355], [3.483, 4.67, 12.663], [0.039, 7.308, 5.942], [6.663, 6.124, 7.235], [9.969, 7.982, 0.059], [9.582, 4.413, 3.913], [12.282, 1.349, 4.048], [12.993, 0.422, 10.491], [7.747, 0.804, 3.995], [3.21, 7.723, 0.306], [1.742, 7.21, 9.651], [6.662, 12.63, 9.111], [7.653, 3.811, 7.206], [3.346, 9.999, 13.011], [2.68, 5.374, 7.946], [6.928, 10.108, 9.493], [9.272, 7.349, 7.533], [9.974, 0.113, 3.091], [1.281, 5.083, 1.446], [8.914, 4.823, 13.566], [8.463, 11.366, 1.432], [8.215, 5.525, 2.02], [7.858, 2.805, 12.271], [4.387, 5.735, 6.168], [2.401, 7.108, 2.602], [11.693, 10.211, 2.185], [8.999, 1.818, 10.12], [12.941, 3.889, 1.197], [3.854, 7.611, 4.586], [6.076, 8.389, 11.208], [13.122, 10.148, 10.822], [1.728, 3.476, 4.467], [10.893, 11.483, 10.995], [3.585, 9.853, 6.016], [8.774, 2.561, 5.375], [12.439, 3.926, 11.276], [13.402, 12.316, 7.677], [11.449, 4.902, 13.394], [7.588, 1.236, 0.312], [12.106, 7.81, 7.767]], "Se": [[5.886, 13.362, 0.369], [0.373, 9.783, 12.908], [8.682, 6.895, 12.314], [13.266, 1.554, 1.146], [12.27, 13.114, 12.547], [10.363, 10.361, 13.844], [5.811, 5.786, 9.501], [0.764, 3.098, 11.63], [4.265, 13.617, 6.581], [0.397, 8.43, 2.719], [3.625, 8.915, 10.508], [1.427, 6.352, 13.257], [12.964, 4.448, 8.957], [4.31, 3.526, 5.022], [11.987, 3.855, 3.438], [9.308, 9.565, 9.35], [3.407, 10.813, 1.75], [10.561, 5.725, 5.783], [11.122, 1.934, 11.484], [3.744, 0.541, 3.15], [10.882, 1.8, 6.322], [0.819, 11.593, 9.694], [12.91, 7.871, 10.073], [13.436, 12.115, 1.969], [11.372, 13.034, 9.02], [9.047, 7.809, 2.198], [1.735, 8.419, 7.423], [1.434, 11.433, 5.091], [2.982, 2.988, 8.786], [9.25, 4.194, 9.017], [10.007, 11.615, 3.495], [0.807, 4.866, 6.39], [8.045, 12.995, 11.172], [5.86, 11.087, 4.079], [4.365, 12.697, 10.558], [6.043, 9.951, 13.197], [7.058, 2.409, 2.291], [6.446, 1.969, 8.243], [12.308, 10.206, 6.828], [8.526, 12.402, 6.778], [2.906, 3.314, 0.872], [9.5, 13.725, 0.679], [5.445, 2.712, 11.99], [5.84, 7.795, 3.281], [5.136, 6.261, 13.802], [12.16, 7.12, 13.839], [2.128, 13.601, 13.221], [9.149, 8.93, 5.573], [5.952, 9.176, 7.451], [0.987, 1.497, 5.771]]}}, "structure_relaxed_by_dft": {"cubic_cell_side_angstrom": 13.874, "positions_angstrom": {"Ga": [[9.956, 10.523, 7.195], [0.226, 12.001, 13.48], [1.219, 10.645, 2.798], [1.214, 1.914, 13.633], [5.593, 13.357, 4.472], [6.139, 12.055, 12.136], [5.132, 3.502, 9.699], [11.058, 3.996, 7.453], [3.544, 13.077, 1.185], [2.297, 13.593, 4.963], [4.242, 2.063, 6.927], [7.212, 10.437, 5.905]], "Ge": [[3.411, 10.975, 9.02], [5.528, 5.467, 2.381], [3.45, 4.698, 12.58], [0.266, 7.373, 5.854], [6.579, 6.205, 7.151], [9.891, 7.946, 0.043], [9.547, 4.377, 3.907], [12.215, 1.258, 4.085], [12.938, 0.405, 10.366], [7.671, 0.79, 4.006], [3.255, 7.74, 0.33], [1.762, 7.157, 9.746], [6.707, 12.583, 9.044], [7.546, 3.85, 7.172], [3.41, 9.997, 12.93], [2.43, 5.258, 7.938], [6.948, 10.075, 9.541], [9.279, 7.301, 7.523], [9.919, 0.105, 3.099], [1.267, 5.105, 1.445], [8.855, 4.75, 13.517], [8.386, 11.348, 1.506], [8.152, 5.481, 2.027], [7.768, 2.741, 12.178], [4.238, 5.733, 6.263], [2.378, 7.148, 2.62], [11.642, 10.156, 2.204], [8.944, 1.8, 10.025], [12.864, 3.877, 1.206], [3.748, 7.595, 4.669], [6.098, 8.323, 11.237], [13.174, 10.136, 10.7], [1.713, 3.469, 4.367], [10.858, 11.324, 10.94], [3.587, 9.843, 6.109], [8.716, 2.558, 5.386], [12.348, 3.872, 11.231], [13.325, 12.374, 7.555], [11.375, 4.857, 13.338], [7.54, 1.196, 0.289], [12.163, 7.811, 7.563]], "Se": [[5.9, 13.253, 0.401], [0.524, 9.753, 12.786], [8.639, 6.802, 12.225], [13.24, 1.549, 1.181], [12.253, 13.021, 12.423], [10.301, 10.328, 13.804], [5.851, 5.756, 9.497], [0.739, 3.044, 11.569], [4.218, 13.533, 6.548], [0.343, 8.452, 2.535], [3.665, 8.95, 10.465], [1.437, 6.378, 13.198], [12.927, 4.329, 8.923], [4.271, 3.576, 5.006], [11.92, 3.768, 3.455], [9.318, 9.458, 9.295], [3.379, 10.791, 1.776], [10.539, 5.704, 5.722], [11.024, 1.88, 11.438], [3.704, 0.574, 3.138], [10.829, 1.777, 6.327], [0.867, 11.628, 9.498], [13.032, 7.814, 9.932], [13.322, 12.104, 1.926], [11.27, 12.922, 8.98], [8.978, 7.778, 2.197], [1.822, 8.397, 7.523], [1.385, 11.382, 5.09], [2.911, 2.889, 8.775], [9.186, 4.215, 8.979], [10.004, 11.563, 3.568], [0.648, 4.822, 6.257], [8.121, 13.005, 11.146], [5.818, 11.014, 4.055], [4.415, 12.711, 10.59], [6.187, 9.92, 13.214], [7.079, 2.404, 2.266], [6.385, 1.958, 8.201], [12.284, 10.22, 6.682], [8.452, 12.347, 6.794], [2.911, 3.335, 0.863], [9.492, 13.678, 0.683], [5.356, 2.661, 11.952], [5.768, 7.694, 3.333], [5.159, 6.211, 13.767], [12.086, 7.083, 13.811], [2.145, 13.573, 13.139], [9.088, 8.872, 5.53], [5.89, 9.149, 7.48], [0.948, 1.53, 5.748]]}}, "run_times": ["melt and quench on a learned NEP in LAMMPS, and an anneal on PET-MAD-S 1.6, 6 runs (97 to 103 atoms): 1,045 to 1,122 s each on 4 vCPUs (AMD EPYC, Intel Xeon).", "r²SCAN+rVV10 relaxation in VASP, 6 runs (97 to 103 atoms): 272 to 1,297 s each on 16 vCPUs (AMD EPYC, Intel Xeon).", "r²SCAN response to a field in VASP, 3 runs (97 to 103 atoms): 1,000 to 2,904 s each on 16 vCPUs (AMD EPYC, Intel Xeon).", "r²SCAN+rVV10 force constants in VASP, 3 runs (97 to 103 atoms): 396 to 624 s each on 16 vCPUs (AMD EPYC).", "r²SCAN+rVV10 elastic constants in VASP, 6 runs (97 to 103 atoms): 692 to 1,267 s each on 16 vCPUs (AMD EPYC, Intel Xeon).", "HSE06 levels in VASP, 4 runs (97 to 103 atoms): 129 to 187 s each on 16 vCPUs (AMD EPYC, Intel Xeon).", "r²SCAN optical spectrum in VASP, 4 runs (97 to 103 atoms): 349 to 533 s each on 16 vCPUs (AMD EPYC, Intel Xeon).", "r²SCAN response to a field in VASP, with no result: 75 s on 16 vCPUs (AMD EPYC)."]}